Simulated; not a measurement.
{"formula": "Sr2Ni3Al9", "space_group": "C2/c", "property": "Bader charges", "method": {"name": "r²SCAN, with Bader's analysis of an all-electron density by linearised augmented plane waves (LAPW), on the structure that was relaxed by PAW", "program": "The DFT code, after a first analysis in the DFT code", "known_error": "LAPW is used since a first analysis by PAW showed a very flat density between the atoms. There a small change of the density can create, remove or multiply the electrons outside the atoms, and the DFT code warns that even a small error or strain can change an atom's charge by over 1 e. We give no figure for LAPW's own error, and these values are for one functional, one volume and one k-mesh, and for its default basis. A larger basis can still change or remove a faint maximum."}, "notes": ["Sites are numbered by element in the order of the structure's list, and are given only where an element's atoms differ by 0.05 e or more.", "A Bader charge is not an oxidation state: in a salt it's usually smaller, and in an alloy it also counts how the atoms share the space.", "Our own script averages the atoms' charges, and gives any maximum of the density on a bond between two like atoms of a non-metal or metalloid to those atoms.", "Electrons between the atoms, as in an electride, count as an atom's unless the density has a maximum there."], "values": {"mean_charges_e": {"Sr": 1.14, "Ni": -2.61, "Al": 0.62}, "charges_of_unlike_sites_e": {"Ni1": -2.56, "Ni2": -2.64, "Al1": 0.43, "Al2": 0.69, "Al3": 0.89, "Al4": 0.34, "Al5": 0.64}, "mean_basin_volumes_Å3": {"Sr": 17.0, "Ni": 25.1, "Al": 13.9}}, "structure": {"cell": {"a": 13.104, "b": 7.493, "c": 10.527, "beta": 114.75}, "sites": [["Sr", "8f", 0.1692, 0.0837, 0.2493], ["Ni", "4c", 0.25, 0.25, 0], ["Ni", "8f", 0.0842, 0.2469, 0.5007], ["Al", "4e", 0, 0.3738, 0.25], ["Al", "8f", 0.0611, 0.0851, 0.931], ["Al", "8f", 0.0961, 0.4157, 0.0402], ["Al", "8f", 0.1017, 0.3184, 0.7466], ["Al", "8f", 0.2252, 0.4191, 0.4343]], "relaxed_in": "r²SCAN", "starting_structure": "a calculated one from the Alexandria database"}, "ground_state": {"method": "r²SCAN", "program": "dft", "energy_above_hull_meV_per_atom": 76, "magnetic_order": "none"}, "notes_on_the_results": {"notes": ["LAPW finds no maxima of the density that belong to no atom, but a small change of the density could create some.", "A run by PAW on the same build, with a cutoff of 700 eV, has no electrons outside the atoms, and the same charges within 0.04 e."]}, "run_times": {"this_property": ["r²SCAN single point with Bader charges (28 atoms, 192 k-points): 72 s on 16 vCPUs (Intel Xeon).", "r²SCAN all-electron LAPW single point with Bader charges (28 atoms, 192 k-points): 12 min on 4 vCPUs (Intel Xeon).", "r²SCAN single point with Bader charges (28 atoms, 192 k-points, 700 eV cutoff): 94 s on 4 vCPUs (Intel Xeon).", "Together these used 73 vCPU-minutes."]}}